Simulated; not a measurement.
{"formula": "CaZnFe(AsO4)2(O2)", "space_group": "P-1", "property": "magnetic ground state among collinear orders", "method": {"name": "r²SCAN+U (U = 2.5 eV on Fe)", "program": "dft", "known_error": "On oxides and halides with a U in our tests, it told rightly whether a magnet has a net moment or is an antiferromagnet in 158 of 184, missed measured ordered moments by 0.3 μB on average, and gave an order to 10 of 11 that really have none. Its competing phases and elements may have used any of our builds. Put on one zero, their energies agreed within 0.13 meV per atom in nine of ten, but about one magnetic run in fifty ended in another state."}, "notes": ["The moments are spins alone, and a site's is that within a sphere whose radius is about 0.4 of its atom's shortest bond.", "A label such as O1 counts that element's sites, in the structure's order.", "In our tests on oxides, the gap in r²SCAN with a U missed measured ones by 0.5 eV on average, and was about as often too wide as too narrow."], "caution": "Some of these results are doubtful; see the notes after them.", "structure": {"cell": {"a": 5.194, "b": 5.26, "c": 7.41, "alpha": 73.62, "beta": 73.86, "gamma": 76.5}, "sites": [["Ca", "1a", 0, 0, 0], ["Zn", "1g", 0, 0.5, 0.5], ["Fe", "1f", 0.5, 0, 0.5], ["As", "2i", 0.4374, 0.4202, 0.7889], ["O", "2i", 0.0856, 0.0828, 0.4536], ["O", "2i", 0.221, 0.6653, 0.249], ["O", "2i", 0.2772, 0.2736, 1.0039], ["O", "2i", 0.3373, 0.3107, 0.6212], ["O", "2i", 0.3468, 0.7617, 0.7437]], "relaxed_in": "r²SCAN+U (U = 2.5 eV on Fe)", "starting_structure": "a calculated one from the Alexandria database"}, "values": {"magnetic_order": "antiferromagnetic", "kind_of_order_is_decided_in_this_method": false, "net_moment_μB_per_formula_unit": 0.0, "site_moments_μB": {"Fe": [3.93, -3.93], "O1": [0.35, -0.35, 0.24, -0.24], "O4": [0.08, -0.08], "O5": [0.09, -0.09]}, "list_of_orders": [{"order": "spins opposed in all of the Fe–Fe pairs at 5.19 Å, all at 5.26 Å and none at 7.41 Å", "energy_meV_per_magnetic_atom": -33}, {"order": "the ground state's order (spins opposed in all of the Fe–Fe pairs at 5.19 Å, all at 5.26 Å and all at 7.41 Å)", "energy_meV_per_magnetic_atom": -33}, {"order": "spins opposed in all of the Fe–Fe pairs at 5.19 Å, none at 5.26 Å and none at 7.41 Å", "energy_meV_per_magnetic_atom": -30}, {"order": "spins opposed in all of the Fe–Fe pairs at 5.19 Å, all at 5.26 Å and none at 7.41 Å, with other directions of the spins on O (a net 1.0 μB per formula unit)", "energy_meV_per_magnetic_atom": -27}, {"order": "parallel spins on Fe with O1 opposed", "energy_meV_per_magnetic_atom": 0}]}, "ground_state": {"method": "r²SCAN+U", "program": "dft", "energy_above_hull_meV_per_atom": 87}, "notes_on_the_results": {"notes": ["By their coarse meshes of k-points, the list's energies can be several meV off.", "The magnetic order is undecided, since the lowest states are too close to rank with confidence. One of them has a net moment of 1.0 μB per formula unit, and the values are for another. Spins are opposed in all of the Fe–Fe pairs at 5.19 Å and in all at 5.26 Å. The spins form alternating (111) layers, 4.0 Å apart.", "This is the lowest state found from 46 collinear starts. The list's distances and energies, per Fe, are from rougher runs with fewer k-points, on one structure close to the final one. With the two compared states relaxed and with the full k-points, this state lies 18.0 meV per Fe below parallel spins. The order that is lowest in the list ends 0.3 meV per Fe above this one. The gap depends on the order: in r²SCAN+U and on the same k-points, another state, with a net moment of 1.0 μB per formula unit, has a gap that is 0.33 eV narrower. Spins are opposed in half of the contacts between its O₂ radicals and their nearest Fe atoms, at 2.17 to 2.23 Å. In the list, each spin on O was started as it lies to its nearest metal spin in this state, unless it has other directions. The list leaves out further states.", "In its magnetic order, a distortion shifts atoms by up to 0.03 Å, which is averaged out in the structure that is given. Before that averaging, Fe has 6 O at 1.96 to 2.23 Å."]}}